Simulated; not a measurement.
{"formula": "BaNiZn2", "space_group": "Cmcm", "property": "electron–phonon coupling and superconductivity", "method": {"name": "Harmonic phonons and their coupling to the electrons by linear response in r²SCAN, without spin–orbit coupling, and then the isotropic Eliashberg equations, with an assumed μ* of 0.13, the conventional value (arXiv:cond-mat/9604124), which we take at the phonons' root mean square energy", "program": "dft", "known_error": "In our tests on 39 superconductors it gave 0.3 to 5.5 times the measured transition temperature, and typically 1.3 times, on 20 its λ was typically 1.5 times the value inferred from experiment, and a few metals that hardly superconduct, or don't, got transitions of up to 12 K."}, "notes": ["The mesh of phonons stands for a supercell 11 Å wide. The electrons' smearing of 0.4 eV, with which the phonons were calculated, can hide a weak charge-density wave. For the sums over the Fermi surface, the phonons and their coupling were interpolated onto a much denser mesh.", "With an eighth of the points on the mesh for the Fermi surface, λ comes out within 1%, and the transition within 0.1 K. The full mesh's density of states is within 3% of the converged one. The phonons' own mesh wasn't refined. At q = (0, 0, 0.5), q = (0, 1, 0), q = (0.5, 0.5, 0) and q = (0.5, 0.5, 0.5) in the reciprocal axes of the cell that is given, where a distortion would double the primitive cell, the phonons are merely interpolated, so an instability there could be missed.", "In our test, V and two compounds of Ni got three to five times their measured transitions, and other crystals that are rich in V, Cr or Ni may too.", "Our own script gets the gap at 0 K, which is Δ and not 2Δ, from the isotropic transition by Mitrović's fit, the coherence length from that gap, and the penetration depth from λ and the plasma energy, as means over directions for a crystal without defects."], "caution": "Some of these results are doubtful; see the notes after them.", "structure": {"cell": {"a": 4.086, "b": 11.47, "c": 7.347}, "sites": [["Ba", "4c", 0, 0.041, 0.25], ["Ni", "4c", 0, 0.778, 0.25], ["Zn", "8f", 0, 0.3059, 0.0655]], "relaxed_in": "r²SCAN", "starting_structure": "a calculated one from the Alexandria database"}, "values": {"electron_phonon_coupling_lambda": 0.46, "lambda_by_the_element_that_moves": {"Ba": 0.17, "Ni": 0.1, "Zn": 0.19}, "three_lowest_branches_share_of_lambda_percent": 21, "most_strongly_coupled_share_of_the_zone_that_gives_half_of_lambda_percent": 45, "superconducting_temperature_K": 0.53, "superconducting_temperature_at_other_mu_star_K": {"0.10": 1.0, "0.16": 0.24}, "superconducting_temperature_anisotropic_K": 0.63, "superconducting_temperature_by_mcmillans_formula_K": 0.61, "superconducting_temperature_by_allen_and_dynes_formula_K": 0.62, "superconducting_gap_meV": 0.081, "london_penetration_depth_nm": 58, "coherence_length_nm": 890, "sommerfeld_coefficient_with_phonon_enhancement_mJ_per_K2_per_mol_of_formula_units": 7.7, "states_of_both_spins_at_fermi_level_per_eV_per_atom": 0.55, "plasma_energy_eV": 4.1, "root_mean_square_fermi_speed_1e6_m_per_s": 0.51, "coupling_weighted_logarithmic_mean_phonon_energy_meV": 11, "coupling_weighted_root_mean_square_phonon_energy_meV": 13, "lambda_times_mean_square_phonon_energy_meV2": 75, "phonon_energy_below_which_half_of_lambda_lies_meV": 11, "highest_phonon_energy_meV": 28}, "ground_state": {"method": "r²SCAN", "program": "dft", "energy_above_hull_meV_per_atom": 9, "magnetic_order": "none"}, "notes_on_the_results": {"notes": ["The anisotropic transition temperature is from equations that let the gap vary over the Fermi surface, and follow the density of states away from the Fermi level. At a quarter of that temperature, the middle 90% of the states at the Fermi level have gaps of 0.067 to 0.123 meV, a spread of 62% of their mean. With a transition under 1 K, that spread is unsure, and isn't among the values."]}, "run_times": {"this_property": ["r²SCAN single point, 2 runs (8 atoms): 12 s (48 k-points) and 42 s (540 k-points) on 4 vCPUs (Intel Xeon).", "r²SCAN relaxation (8 atoms, 240 k-points, 4 steps): 14 s on 16 vCPUs (Intel Xeon).", "r²SCAN DFPT electron–phonon coupling with its ground state, Boltzmann resistivity and Eliashberg equations (8 atoms, 162 k-points, 6-point q-mesh, 3,072-point fine k- and q-mesh): 63 min on 60 vCPUs (Intel Xeon).", "Together these used 63 vCPU-hours."]}}